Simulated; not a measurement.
{"formula": "V4O3F5", "space_group": "Cm", "property": "band gap", "method": {"name": "HSE06, without phonons or spin–orbit coupling", "program": "dft", "known_error": "In our tests on seven magnetic oxides of Ti or V, HSE06's gap was 0.9 to 2.2 eV wider than the measured one."}, "notes": ["The least direct gap is taken within one spin.", "HSE06 can hold up moments and open a false gap in a compound that is really a metal, as many with one d electron or a mixed valence are.", "Coordinates of k are in the reciprocal axes of the conventional cell.", "The remaining notes are on the crystal's structure and ground state.", "r²SCAN+U can choose the wrong magnetic order, or give one to a crystal that really has none.", "With a U, an order of the d orbitals can distort a crystal far more than it really does."], "values": {"band_gap_eV": 0.94, "gap_type": "indirect", "valence_top_at": "zone-boundary point k = (0, 1, 0)", "conduction_bottom_at": "Γ", "least_direct_gap_eV": 1.1, "least_direct_gap_at": "Γ", "sizes_of_the_largest_moments_within_atomic_spheres_μB": {"V": 1.89, "O": 0.14}}, "structure": {"cell": {"a": 8.885, "b": 6.852, "c": 6.122, "beta": 133.39}, "sites": [["V", "2a", 0, 0, 0], ["V", "2a", 0.0099, 0, 0.5414], ["V", "2a", 0.4678, 0, 0.7304], ["V", "2a", 0.5029, 0, 0.2631], ["O", "2a", 0.1753, 0, 0.4373], ["O", "2a", 0.209, 0, 0.9659], ["O", "2a", 0.7957, 0, 0.5465], ["F", "2a", 0.7871, 0, 0.0548], ["F", "4b", 0.4919, 0.197, 0.0008], ["F", "4b", 0.498, 0.1965, 0.5123]], "relaxed_in": "r²SCAN+U (U = 1 eV on V)", "starting_structure": "a calculated one from the Alexandria database"}, "ground_state": {"method": "r²SCAN+U", "program": "dft", "energy_above_hull_meV_per_atom": 39, "band_gap_eV": 0.39, "magnetic_order": "ferromagnetic"}, "notes_on_the_results": {"notes": ["Both edges belong to the majority spin.", "The remaining notes are on the crystal's structure and ground state.", "The crystal's relaxation began in space group Imm2 with 12 atoms in the primitive cell, and didn't keep that symmetry."]}, "run_times": {"this_property": ["HSE06 single point with band energies, 2 runs (12 atoms, 60 k-points, bands at 6 k-points, spin-polarised): 40 to 45 s each on 16 vCPUs (AMD EPYC).", "PBEsol+U single point, 2 runs (12 atoms, 3×3×3 k-mesh, spin-polarised): 9 to 10 s each on 4 vCPUs (AMD EPYC).", "PBEsol+U search for the lowest filling of the orbitals (12 atoms, 3×3×3 k-mesh, spin-polarised, light settings): 45 s on 4 vCPUs (AMD EPYC).", "Together these used 27 vCPU-minutes."]}}